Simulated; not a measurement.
{"formula": "Zr3Zn3C", "space_group": "Fd-3m", "property": "barrier to an atom's migration", "of": {"atom": "Zn", "mechanism": "vacancy", "path": "the easiest"}, "method": {"name": "r²SCAN in a supercell, on paths from nudged elastic bands in the learned potential PET-MAD", "program": "The DFT code, with UPET 0.3.1 and ASE 3.30 for the paths", "known_error": "For vacancies in eight pure metals in our tests, plain r²SCAN missed measured barriers by 0.12 eV on average."}, "notes": ["The barrier is the least energy, above the lowest form of one isolated vacancy, at which the hops that were found join into an endless path. The energy to make the vacancy, its binding to other defects, and zero-point motion are left out.", "The supercell has 112 atoms and repeats every 12.2 Å, with the crystal's lattice held. The vacancy is neutral, since the crystal is a metal.", "The potential's own figures and the size corrections come from structures that the learned potential PET-MAD relaxed and DFT didn't. The potential was trained on r²SCAN.", "Only hops between Zn's own sites were tried, though in an alloy a path through another element's may be lower.", "Each energy has its own size correction, for the strain between the defect and its periodic copies, which the potential finds in a cell of 224 atoms.", "An element's sites are numbered in the order in which the structure lists them.", "The search follows a limited number of forms and hops, and can miss a lower path.", "Fixed settings of the search for hops, unless a run says otherwise: BFGS relaxes the defect's forms to 0.015 eV/Å or for 150 steps, whichever comes first. Each hop is first relaxed halfway along, in up to 5 of the roomiest ways past the atoms in between. Only hops that may bear on a barrier, and a few more, get a band, by one of those ways. Another way gets one only if its middle lies below that band's top, so a lower way can be missed. A band starts with 5 to 9 images between its ends, and has springs of 1 eV/Å² and the improved tangent. FIRE moves it to 0.3 eV/Å or for 25 steps, and then, with its top image climbing and looser limits for the others, to 0.04 eV/Å or for 80 steps. A band that passes a resting place is split there. A top image that hasn't settled is then moved on its own, by BFGS. A hop is given up if its ends relax to other places, if over 0.12 eV/Å is left on its top image, or if an atom jumps over 2.2 Å between images. In a larger cell BFGS relaxes each form and saddle to 0.01 eV/Å or for 110 steps, with a saddle kept from moving along its unstable mode, or along its band if none is found. It counts as lost there if its fastest atom's distance to one of its 4 nearest neighbours changes by over 0.3 Å. Any band still running 120 minutes into the search is stopped, and so is any relaxation at 180 minutes.", "Fixed settings of the denser bands in PET-MAD: up to 12 hops that still have no saddle, and may decide the easiest path or the barrier that was asked for, get such bands from two starts, and keep the lower. Those have 7 to 35 images between their ends, whatever number the run has set, and springs of 5 eV/Å². FIRE moves them whole for up to 250 steps, and only then do their top images climb, by BFGS. They are given up 220 minutes into the search, and in this potential the search's other two limits on time are 180 minutes longer than usual.", "Fixed settings of DFT's correction of a hop: it takes up to 10 quasi-Newton steps, which start from the potential's force constants and move no atom over 0.2 Å. They end once the next is predicted to change the energy by under 0.02 eV, or 0.06 after the last that is allowed, and that change is added. A saddle whose first forces reach 0.15 eV/Å (rms) is also tested by a step off it, if any step is left."], "structure": {"origin_choice": 2, "cell": {"a": 12.182}, "sites": [["Zr", "48f", 0.4342, 0.125, 0.125], ["Zn", "16c", 0, 0, 0], ["Zn", "32e", 0.2047, 0.2047, 0.2047], ["C", "16d", 0.5, 0.5, 0.5]], "relaxed_in": "r²SCAN", "starting_structure": "a calculated one from the Materials Project"}, "values": {"barrier_eV": 0.85, "path_crosses_the_crystal": "in all three directions", "hops_calculated_in_DFT": [{"between": "Zn2 and Zn1", "length_Å": 2.61, "saddle_above_the_lowest_form_eV": 0.85}], "energy_above_the_lowest_form_eV": {"Zn2": 0.0, "Zn1": 0.14}, "neighbours_of_the_moving_atom": {"at_the_limiting_saddle": "2 Zn at 2.48 Å and 3 Zr at 2.77 to 2.90 Å", "nearest_other_atom_there": "Zn at 3.24 Å", "nearest_Zn_there_had_they_not_moved": "2.40 Å", "nearest_Zn_when_it_is_on_its_lattice_site": "6 at 2.61 Å"}, "size_correction_in_the_barrier_eV": -0.01, "by_the_learned_potential_alone": {"barrier_eV": 0.84, "energies_along_the_limiting_hop_without_size_correction_eV": [0.0, 0.23, 0.64, 0.85, 0.71, 0.33, 0.12], "limiting_hop_bows_by_Å": 0.0}}, "ground_state": {"method": "r²SCAN", "program": "dft", "energy_above_hull_meV_per_atom": 0, "magnetic_order": "none"}, "notes_on_the_results": {"notes": ["As the potential relaxes it, without DFT, the vacancy is lowest at Zn2. It is 0.10 eV higher at Zn1.", "On the potential's vacancy and saddle, r²SCAN found forces of 0.06 eV/Å (rms). Relaxing them in r²SCAN moved atoms by up to 0.04 Å. That took 1 step for the vacancy and 1 step for the saddle.", "Of 2 candidate hops, the potential has a finished band for each. With no correction for the cell's size, it has the limiting hop's top at 0.85 eV. The lowest hop that this calculation left to the potential is one from Zn2 to Zn2, of 2.75 Å along ⟨110⟩, with its top at 1.06 eV.", "In the supercell the potential has 0.85 eV for the saddle that limits its own easiest path, and on the same structures, with no atom moved, a second potential, PET-OMat, has 0.73 eV."]}, "run_times": {"this_property": ["The learned potential PET-MAD, relaxations and nudged elastic bands for a vacancy's hops, then single points of the smaller cell in PET-OMat (111 atoms, at least 2 paths, minima and saddles relaxed again with 223 atoms): 92 s on 16 vCPUs (Intel Xeon).", "The learned potential PET-MAD, finite-difference Hessian to precondition DFT's steps, 3 runs (111 atoms): 2.5 min each on 4 vCPUs (AMD EPYC), summing to 7.5 min.", "r²SCAN single point, 6 runs (111 atoms, 32 k-points): 36 s to 2.5 min each on 16 vCPUs (AMD EPYC), summing to 9.4 min.", "Together these used 3.4 vCPU-hours."]}}